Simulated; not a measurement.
{"fragment": "CHCHCCHO", "formula": "C4H3O", "face": "Ir(111)", "about": "Part of a network of reactions for the thermal atomic layer deposition of Ir on itself. The slab was cut from the crystal at rev-vdW-DF2's lattice (a = 3.859 Å), and is 11.1 Å thick, with its lowest 67% of atoms held. In rev-vdW-DF2's tests of this slab with Cl, CO and an adatom, a finer k-mesh than the energies' moved an energy of adsorption by up to 0.02 eV (1.0%), a wider cell (where the site was the same) by 0.05 eV (2.3%), and more held layers by 0.06 eV (2.9%), where the percentages are of those energies' mean size.", "method": "Plane-wave PAW DFT. rev-vdW-DF2 made the structures and vibrations, from starts that learned potentials proposed, and r²SCAN+rVV10, optB88-vdW and RPBE are single points on those structures. optB88-vdW is close kin to rev-vdW-DF2, so their agreement shows little, and RPBE has no dispersion, so it binds large fragments too weakly. A star marks what is adsorbed. Each fragment is alone in its cell on a clean face, where a film that grows is crowded and rough. Energies are electronic, with no zero-point energy unless they say so. The slab is Ir96, with its lowest 64 atoms held, in a cell of 1.03 nm² by 27.5 Å, with a dipole correction. Its k-mesh is 2×2 shifted for structures and 3×3 shifted for energies, which are extrapolated from a Gaussian smearing of 0.2 eV. Each energy had a search for lower electronic states. rev-vdW-DF2's also tested for a magnet, and the other methods have spin only where it found one. Free molecules and solids were relaxed in rev-vdW-DF2 too, in cells and meshes of their own, and each method has one cutoff for them and the slab. Atoms count as bonded within 1.22 times the sum of their covalent radii plus 0.1 Å, and hollows of different stacking aren't told apart. Wavenumbers are with the slab held still, so by the reduced mass the stretch of a bond to one of its atoms is too low, by up to about half where that atom is much the lighter.", "search": "The learned potential PET-MAD relaxed 112 starts, which were made by docking it at random sites. It then tried 96 changes to the lowest. Another learned potential relaxed 144 more starts. DFT relaxed 5 of the proposed structures.", "known_errors": ["Against 9 binding energies of H, O and small molecules on Ru, Rh and Ir, derived from measurements, the mean absolute error was 0.33 eV (29% of the mean size) in rev-vdW-DF2, 0.49 (43%) in r²SCAN+rVV10, 0.33 (29%) in optB88-vdW and 0.29 (25%) in RPBE. In rev-vdW-DF2, all of them were too strong. RPBE's error is mostly that of NH₃ and two alkanes, which it binds too weakly or not at all. In rev-vdW-DF2, 7 differences between them of over 0.2 eV (0.61 on average) were 25% off, and 100% had the right sign. So rev-vdW-DF2 missed our pass mark (0.2 eV and 25%, with differences under 50% off and 85% right in sign). Trends between faces are barely tested. No measured case had a halogen, a precursor or a large ligand, or was on Mo or a compound.", "A random 75 early fragments were searched again, about three times as hard and from another seed. In rev-vdW-DF2 that found a state over 0.1 eV lower (3% of a mean formation energy) in 6 of them, by at most 0.8 eV. The larger ones among them had had about 50 to 65 starts on PET-MAD, where later ones have 112."], "first_starts_that_became_something_else_on_PET-MAD": {"CHCCCHO* + H*": 4, "cyclo[CCHCHOCH]*": 3, "CCHCHCHO*": 2, "cyclo[CCH(O)CHCH]*": 1, "others": 1}, "formation_energy_eV": {"reaction": "4 CH4(g) + H2O(g) → CHCHCCHO* + 7.5 H2(g)", "rev-vdW-DF2": 3.95, "r²SCAN+rVV10": 4.24, "optB88-vdW": 4.05, "RPBE": 5.79, "range": "1.84 eV, 41% of their mean size (0.29 eV without RPBE)", "signs": "agree"}, "in_rev-vdW-DF2": {"bonded": "C to 2 Ir (×2); C to 1 Ir (×2); O to 1 Ir", "bonds_to_the_slab_Å": {"C1–Ir(s)": [2.03, 2.24], "C3–Ir(s)": [2.21], "C5–Ir(s)": [2.0, 2.35], "C6–Ir(s)": [2.27], "O8–Ir(s)": [2.05]}, "own_bonds_Å": {"C1–H2": 1.1, "C1–C3": 1.44, "C3–H4": 1.1, "C3–C5": 1.45, "C5–C6": 1.45, "C6–H7": 1.1, "C6–O8": 1.34}, "bader_charge_e": -0.71, "bader_charges_e": {"C1": -0.22, "H2": 0.06, "C3": -0.07, "H4": 0.06, "C5": -0.2, "C6": 0.56, "H7": 0.07, "O8": -0.96}, "work_function_eV": {"clean": 5.75, "with_it": 5.12}, "d_band_centre_of_the_bonded_atoms_when_clean_eV": -2.13, "largest_move_of_a_slab_atom_Å": 0.14, "wavenumbers_cm-1": "154 172 249 265 333 411 464 490 495 553 645 802 842 900 1026 1093 1131 1159 1204 1306 1353 2971 2975 3011", "poses_and_their_eV_above_it_on_the_structures_mesh": [["C to 2 Ir (×2); C to 1 Ir; O to 1 Ir", -0.04], ["C to 2 Ir (×2); C to 1 Ir (×2); O to 1 Ir", 0.0], ["C to 2 Ir; C to 1 Ir; O to 1 Ir", 0.28], ["C to 1 Ir; C to 2 Ir; O to 1 Ir", 0.47], ["C to 1 Ir (×2); O to 1 Ir", 0.5]], "structure_Å": "C1 0.00 0.00 1.72; H2 -0.71 0.56 2.34; C3 0.23 -1.36 2.14; H4 -0.36 -1.75 2.98; C5 1.35 -2.12 1.64; C6 1.75 -3.43 2.14; H7 1.20 -3.88 2.97; O8 3.03 -3.82 2.05; Ir(s) 0.84 0.94 0.12; Ir(s) -0.61 -1.42 0.10; Ir(s) 2.27 -1.41 0.01; Ir(s) 0.83 -3.82 0.11; Ir(s) 3.59 -3.82 0.08"}, "run_times": ["a search for a fragment's poses with the learned potential PET-MAD (104 atoms): 930 s on 16 vCPUs (AMD EPYC).", "relaxations with a learned potential, and not DFT (104 atoms): 32 s on one shared H100.", "rev-vdW-DF2 relaxation of a slab, 6 runs (96 to 104 atoms): 58 to 267 s each on 16 vCPUs (AMD EPYC).", "rev-vdW-DF2 single point on a slab, with a search for lower electronic states, 4 runs (96 to 104 atoms): 30 to 699 s each on 16 vCPUs (AMD EPYC).", "r²SCAN+rVV10 single point on a slab, with a search for lower electronic states, 2 runs (96 to 104 atoms): 206 to 265 s each on 16 vCPUs (AMD EPYC).", "optB88-vdW single point on a slab, with a search for lower electronic states, 2 runs (96 to 104 atoms): 52 to 128 s each on 16 vCPUs (AMD EPYC).", "RPBE single point on a slab, with a search for lower electronic states, 2 runs (96 to 104 atoms): 39 to 91 s each on 16 vCPUs (AMD EPYC).", "rev-vdW-DF2 force constants of an adsorbate by finite differences in the DFT code, 2 runs (104 atoms): 929 to 939 s each on 16 vCPUs (AMD EPYC)."]}